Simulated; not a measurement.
{"subject": "Segregation of F as an interstitial to the coincidence interface of Al3Sc(111) with N-terminated wurtzite AlN(000-1)", "series": ["Guests as interstitials at the coincidence interface of Al3Sc(111) with N-terminated wurtzite AlN(000-1), in which the guest changes", "F as an interstitial at the interfaces of Al3Sc (L12), in which the other material or the faces that meet changes"], "method": "Plane-wave PAW r²SCAN, at a cutoff of 570 eV, with no spin–orbit coupling, zero-point energy or entropy. The periodic cell has 212 sites and one guest for every 1.16 nm² of the interface, 11.6 Å from its images. Its size is fixed, and its second interface, whose atoms are held, is 16.5 Å away across the Al3Sc. The learned potential PET-MAD proposed forms at the interface from 66 starts. r²SCAN relaxed 9 of those forms, mostly the likeliest to be lowest. The perfect crystal, in a cell of 108 sites, was searched likewise. Throughout, the perfect crystal included, the guest is an added atom. It may prefer another sort of site, which isn't compared here. A guest beside a vacancy wasn't tried, and a large one may lie lower there. Nor was it tried on the sites of the AlN or inside that, where it may lie lower. Relaxations ran to 0.015 eV/Å, looser than the program's default, on 4 k-points with a Gaussian smearing of 0.25 eV. Each energy is a single point on 20 k-points, at a smearing of 0.15 eV, with a search for lower electronic states, extrapolated to no smearing. In those the program solves a few k-points and interpolates to the rest, which isn't its default, and the search's trials take a coarser mesh. The other cells' meshes are about as dense. The other methods are such single points on r²SCAN's lowest structures, scaled to their own volume of Al3Sc: PBEsol (510 eV, lengths × 0.9961) and RPBE (510 eV, lengths × 1.0128). Neighbours are an element's atoms up to 1.25 times as far as its nearest. A Bader charge is left out where the program warned that the basins are ill-defined. A segregation energy is a form's energy less that of the guest's lowest form in the perfect crystal, so a negative one means that the interface binds it. Whether the guest would dissolve or precipitate isn't tested.", "known_errors": "In our tests on 6 cases at interfaces, twice the area moved the lowest segregation energy by 0.04 eV on average (8% of the mean size, and at most 0.11 eV), and the change in the work of separation by 0.07 eV on average (8% of the mean size, and at most 0.18 eV). Harder searches on other potentials found a form over 0.05 eV lower, in the bulk or at the interface, in none of 20 random cases, and on the faces in 4 of 20. None of those tests had a compound wire or SiO2. An added guest in a conducting compound has many forms. ", "lab_check": "Too few measurements could be compared to pass or fail our segregation energies at interfaces. Against the only one, a loosely measured enthalpy at Al's interface with Al₂O₃, r²SCAN bound the guest too weakly, by 57% of the measured size.", "clean_interface": {"method": "r²SCAN", "surface_cells_of_wire_and_partner": [4, 13], "angle_between_their_shortest_lattice_vectors_deg": 13.9, "wire_strain_percent": 0, "partner_principal_strains_percent": [3.2, 3.2], "wire_thickness_A": 16.5, "partner_thickness_A": 10.2, "wire_atoms_in_a_full_layer": 16, "wire_atoms_added_at_the_interface": 12, "wires_outer_layers": [{"atoms": 13, "spacing_from_the_partners_first_layer_A": 1.99}], "pairs_across_the_interface": {"Al-Al": {"shortest_A": 2.93}, "Al-N": {"shortest_A": 1.93, "within_2.3_A": {"pairs_per_nm2": 7.8, "mean_A": 1.95}}, "Sc-Al": {"shortest_A": 3.04, "within_3.49_A": {"pairs_per_nm2": 10.4, "mean_A": 3.22}}, "Sc-N": {"shortest_A": 2.09, "within_2.89_A": {"pairs_per_nm2": 3.5, "mean_A": 2.11}}}, "work_of_separation_J_m2": 3.52, "parted_face": "The faces keep the interface's own arrangement or number of atoms, so they aren't both perfect.", "work_of_adhesion_against_a_perfect_face_J_m2": 3.15, "work_of_parting_one_layer_within_the_wire_J_m2": 1.97, "found_by": "learned potentials' searches over translations and the number of the wire's formula units, with the lowest forms relaxed in r²SCAN. The orientation and termination were chosen, and the interface was kept sharp.", "antisites": "Unlike atoms of the wire have changed places beside the clean interface, so some may lie on the other element's sites. Sites here are named by their atoms in the clean cell. So a guest or vacancy in such an atom's place is really on the other sublattice, and its binding includes that antisite's removal, while the other element in its place restores the crystal's order."}, "in_the_perfect_crystal": [{"form": "interstitial", "r²SCAN": {"nearest_site_of_the_clean_cell_A": 1.69, "guest_to_neighbours_A": {"Al": [1.94, 1.94, 1.94], "Sc": [2.19]}, "guest_Voronoi_volume_A3": 11.8, "largest_move_of_the_host_A": 0.26, "guest_Bader_charge_e": -1.12}}, {"form": "interstitial", "r²SCAN": {"nearest_site_of_the_clean_cell_A": 1.48, "guest_to_neighbours_A": {"Al": [1.82, 1.82], "Sc": [2.37, 2.37]}, "guest_Voronoi_volume_A3": 11.6, "largest_move_of_the_host_A": 0.35, "guest_Bader_charge_e": -1.1, "above_the_lowest_eV": 0.1}}], "at_the_interface": [{"form": "interstitial, 0.8 Å from the plane", "such_places_per_nm2": 0.86, "r²SCAN": {"nearest_site_of_the_clean_cell_A": 1.69, "guest_to_neighbours_A": {"Al": [2.05, 2.06, 2.07, 2.22], "N": [2.58, 2.58, 2.58]}, "guest_Voronoi_volume_A3": 12.2, "largest_move_of_the_host_A": 0.41, "guest_Bader_charge_e": -1.05, "segregation_energy_eV": -2.31}}, {"form": "interstitial, 0.8 Å from the plane", "such_places_per_nm2": 0.86, "r²SCAN": {"nearest_site_of_the_clean_cell_A": 1.8, "guest_to_neighbours_A": {"Al": [2.02, 2.22], "Sc": [2.1, 2.16], "N": [2.52, 2.63, 2.65]}, "guest_Voronoi_volume_A3": 12.9, "largest_move_of_the_host_A": 0.45, "guest_Bader_charge_e": -0.96, "segregation_energy_eV": -2.27}}, {"form": "interstitial, 0.8 Å from the plane", "such_places_per_nm2": 0.86, "r²SCAN": {"nearest_site_of_the_clean_cell_A": 1.79, "guest_to_neighbours_A": {"Al": [2.0, 2.23], "Sc": [2.1, 2.16], "N": [2.52, 2.63, 2.66]}, "guest_Voronoi_volume_A3": 12.9, "largest_move_of_the_host_A": 0.44, "guest_Bader_charge_e": -0.96, "segregation_energy_eV": -2.25}}, {"form": "interstitial, 1.0 Å from the plane", "such_places_per_nm2": 0.86, "r²SCAN": {"nearest_site_of_the_clean_cell_A": 1.56, "guest_to_neighbours_A": {"Al": [1.89], "Sc": [2.1, 2.3], "N": [2.61, 2.68, 2.9]}, "guest_Voronoi_volume_A3": 13.6, "largest_move_of_the_host_A": 0.41, "guest_Bader_charge_e": -0.95, "segregation_energy_eV": -2.23}}, {"form": "interstitial, 1.0 Å from the plane", "such_places_per_nm2": 0.86, "r²SCAN": {"nearest_site_of_the_clean_cell_A": 1.55, "guest_to_neighbours_A": {"Al": [1.89], "Sc": [2.1, 2.29], "N": [2.6, 2.69, 2.89]}, "guest_Voronoi_volume_A3": 13.6, "largest_move_of_the_host_A": 0.41, "guest_Bader_charge_e": -0.95, "segregation_energy_eV": -2.21}}, {"form": "interstitial, 1.0 Å from the plane", "such_places_per_nm2": 0.86, "r²SCAN": {"nearest_site_of_the_clean_cell_A": 1.54, "guest_to_neighbours_A": {"Al": [1.89], "Sc": [2.09, 2.29]}, "guest_Voronoi_volume_A3": 13.6, "largest_move_of_the_host_A": 0.42, "segregation_energy_eV": -2.21}}], "lowest_form": {"segregation_energy_eV": {"r²SCAN": -2.31, "PBEsol": -2.22, "RPBE": -2.09}, "agreement": "The methods agree on the sign. In r²SCAN, PBEsol and RPBE the interface binds the guest. They span 0.22 eV, or 10% of the largest."}, "cohesion": {"method": "The cell is parted between its two materials by 13 Å of vacuum, with a dipole correction, and relaxed. The change in the work of separation is the guest's energy on the faces less that in its lowest form at the interface (Rice and Wang's measure), so a positive one strengthens it and a negative one embrittles it. This is ideal brittle parting, with no plasticity, and it matters only as far as the guest gathers there. r²SCAN relaxed 12 forms on the faces, all but one from the potential. The two materials stay joined at the cell's second interface.", "lab_check": "This sort missed its lab check, of the sign of a guest's effect on adhesion. With the guest in the lowest form that counted on either face, r²SCAN (in some cases r²SCAN+rVV10) had the right sign in 12 of 13 cases where it lowers a measured adhesion, and in 6 of 11 where it raises one (3 of 11 before we found values on oxides' faces unsound, and stopped counting them). With the guest kept on the wire's face those were 9 of 13 and 9 of 11. Most of the measurements are loose, and a bare face can be far more reactive than a real one.", "doubts": ["Some of these results are doubtful; see the notes after them."], "with_the_guest_on_the_face_of_the_wire": {"form": "added, 1.1 Å beyond the outermost plane of the face of Al3Sc", "r²SCAN": {"guest_to_neighbours_A": {"Al": [1.8], "Sc": [2.07]}, "largest_move_of_the_host_A": 0.19, "guest_Bader_charge_e": -0.91, "change_in_work_function_eV": 0.08, "segregation_energy_eV": -3.26}, "change_in_work_of_separation_eV_per_guest": {"r²SCAN": -0.95, "PBEsol": -0.9, "RPBE": -1.08}, "at_this_coverage": {"r²SCAN": {"J_m2": -0.13, "percent_of_the_clean_work": -3.7}}, "agreement": "The methods agree on the sign. In r²SCAN, PBEsol and RPBE it lowers the work of separation of the interface. They span 0.18 eV, or 17% of the largest."}, "with_the_guest_on_the_face_of_the_other_material": {"form": "added, on an atom of Al that has come out through the N layer of the face of AlN", "r²SCAN": {"guest_to_neighbours_A": {"Al": [1.68]}, "largest_move_of_the_host_A": 0.75, "guest_Bader_charge_e": -0.89, "change_in_work_function_eV": 0.57, "segregation_energy_eV": -0.67}, "change_in_work_of_separation_eV_per_guest": {"r²SCAN": 1.64, "PBEsol": 1.64, "RPBE": 1.14}, "at_this_coverage": {"r²SCAN": {"J_m2": 0.23, "percent_of_the_clean_work": 6.5}}, "agreement": "The methods agree on the sign. In r²SCAN, PBEsol and RPBE it raises the work of this parting, which isn't the easiest. They span 0.50 eV, or 30% of the largest."}, "notes_on_the_results": {"doubts": ["In r²SCAN, PBEsol and RPBE, on the faces, the cell without the guest is magnetic, and the guest can change its moments.", "The clean Al3Sc parts more easily within itself, so this isn't where the joint would break, and its own atoms may also gain by staying on the other face.", "So its faces are metastable, and the value of a guest that disturbs them is unsure by up to about 0.4 eV."]}}, "structure": {"about": "The lowest form at the interface, relaxed in r²SCAN, in Å, from the guest outwards. The interface is normal to z.", "cell": [[11.558, 0.0, 0.0], [-5.779, 10.01, 0.0], [0.436, -1.821, 26.687]], "atoms": "F 0.00 0.00 0.00; Al 1.43 1.46 -0.16; Al 0.55 -1.98 -0.15; Al -2.00 0.51 -0.16; Al 0.00 0.00 2.22; N 1.37 1.31 1.76; N -1.82 0.54 1.75; N 0.44 -1.84 1.76; Al 1.44 -0.84 -2.50; Al 0.00 1.69 -2.50; Al -1.47 -0.83 -2.51; Al -2.75 -2.26 -0.23; Al 3.33 -1.26 -0.23; Al -0.58 3.52 -0.25; Al 3.12 0.77 2.27; Al -3.14 -0.75 2.26; Al -2.23 2.33 2.26; Al 0.91 3.11 2.26; Al -0.90 -3.08 2.29; Al 2.22 -2.33 2.28; N 3.53 -1.02 1.71; N -2.65 -2.55 1.72; N -0.89 3.58 1.69; N 0.00 0.00 4.17; Sc -0.12 -3.33 -2.51; Sc 2.94 1.59 -2.52; Sc -2.85 1.77 -2.52; Al 1.34 1.30 4.68; Al -1.79 0.54 4.68; Al -4.25 2.73 -0.17; Al 0.44 -1.79 4.74; Al -0.01 -1.66 -4.89; Al 1.44 0.84 -4.89; Al -1.45 0.84 -4.89; Sc 2.65 -4.44 -0.27; Al 3.00 -3.24 -2.70; Sc -5.18 -0.07 -0.28; Al 1.30 4.24 -2.71; Sc 2.52 4.53 -0.28; Al -4.33 -0.97 -2.71; N -0.45 -4.87 1.80; N 4.44 2.06 1.78; N -4.01 2.82 1.78; N 2.68 -4.13 1.81; N 2.24 4.40 1.78; N -4.93 -0.24 1.79; N -3.12 -0.76 4.16; N 0.88 3.09 4.16; N 3.12 0.76 4.17; N -2.22 2.33 4.17; N 2.21 -2.30 4.21; N -0.89 -3.07 4.22; Al 4.56 -0.92 -2.57; Al -3.10 -3.49 -2.57; Al -1.50 4.43 -2.57; Sc 2.88 -1.61 -4.95; Sc -2.85 -1.69 -4.95; Sc -0.05 3.32 -4.95; Al 5.31 -1.56 2.23; Al -2.69 -2.55 4.70; Al 3.57 -1.02 4.70; Al -0.89 3.60 4.71; Al -5.35 1.55 2.31; Al -5.72 1.63 -2.54; Al -4.34 4.27 -2.54; Al 1.44 -4.14 -4.94; Al 2.86 3.34 -4.94; Al -4.32 0.83 -4.94; Al 4.37 0.82 -4.91; Al -1.49 -4.19 -4.91; Al -2.90 3.39 -4.91; Sc 5.78 -3.33 -0.61; Al 2.68 -4.12 4.68; Al -4.90 -0.26 4.69; Al 2.21 4.38 4.69; Al 4.44 2.06 4.72; Al -4.00 2.82 4.72; Al -0.46 -4.89 4.71; Al -4.46 4.61 2.31; Al 4.48 -4.62 2.23; N 1.35 1.31 6.59; N 5.78 -3.33 1.58; N -1.80 0.56 6.59; N 5.33 -1.56 4.14; N -5.34 1.55 4.20; N 0.44 -1.79 6.74; Al -0.02 0.11 7.10; Sc -0.01 0.01 -7.26; Al -7.09 2.33 -0.17; N -2.70 -2.55 6.59; N -0.89 3.60 6.62; N 3.60 -1.03 6.60; N 4.47 -4.62 4.15; N -4.46 4.61 4.20; Al 4.35 -4.12 -4.94; Al 5.79 -1.70 -4.94; Al -0.97 -3.14 7.09; Al -6.02 4.99 -0.16; Al 2.32 -2.34 7.09; Al -3.11 -0.74 7.15; Al 0.89 3.10 7.15; Al 3.12 0.76 7.16; Al 1.43 -2.50 -7.30; Al 2.88 0.03 -7.30; Al -1.44 -2.50 -7.30; Al 1.44 2.51 -7.30; Al -2.90 0.02 -7.30; Al -1.47 2.51 -7.30; Al -2.24 2.34 7.18; Al 5.78 -3.33 4.71; N -4.89 -0.26 6.60; N 2.68 -4.13 6.58; N 4.44 2.05 6.62; N 2.22 4.38 6.61; N -4.01 2.83 6.62; N -0.47 -4.90 6.61; Sc -5.79 3.34 -4.89; Al 7.54 -3.81 2.23; Al -7.31 4.14 -2.54; Al -7.55 3.86 2.30; Al 4.33 2.52 -7.29; Al 4.32 -2.49 -7.31; Al -4.35 2.51 -7.29; Al -0.01 5.01 -7.31; N 0.00 0.04 9.00; Al 1.32 -5.39 7.15; Al -5.34 1.54 7.15; Al 5.37 -1.53 7.19; Al 0.45 -1.79 8.94; Sc 5.77 0.01 -7.32; Sc -2.90 5.01 -7.32; Sc 2.89 5.02 -7.32; N 5.77 -3.33 6.62; N 7.54 -3.82 4.15; N -7.57 3.85 4.19; N -0.92 -3.08 9.00; N 2.25 -2.33 9.00; N -3.09 -0.72 9.04; N 3.13 0.73 9.05; N 0.89 3.08 9.06; Al 4.45 -4.62 7.16; Al 7.17 -4.16 -4.94; N -2.25 2.36 9.12; Al 1.44 -0.82 -9.65; Al -0.01 1.68 -9.65; Al -1.45 -0.83 -9.65; Al 1.37 1.27 9.66; Al -1.77 0.54 9.67; Sc 0.00 -3.33 -9.68; Sc 2.88 1.69 -9.68; Sc -2.91 1.68 -9.68; Al -2.67 -2.52 9.65; Al -0.87 3.61 9.65; Al 3.57 -1.05 9.68; Al -5.79 5.01 -7.29; Al 7.22 -2.49 -7.31; N 1.28 -5.37 9.05; N -5.34 1.54 9.04; Al 2.89 -3.32 -9.67; Al 4.33 -0.82 -9.67; Al 1.43 4.18 -9.67; Al -4.34 -0.83 -9.67; Al -2.89 -3.33 -9.67; Al -1.46 4.18 -9.67; N 5.38 -1.54 9.12; Al -4.84 -0.21 9.66; Al 2.63 -4.13 9.65; Al -0.48 -4.87 9.66; Al -4.07 2.85 9.65; Al 7.54 -3.84 7.16; N 4.44 -4.61 9.06; Al -7.58 3.83 7.18; Al -4.34 4.18 -9.67; Al -5.79 1.68 -9.67; Al 5.78 -3.36 9.65; Sc 5.77 -3.32 -9.68; Al 1.43 0.87 -12.01; Al 0.01 -1.67 -12.02; Al -1.47 0.83 -12.02; Al -7.10 1.99 9.66; Al -1.03 0.64 12.30; N 7.56 -3.84 9.06; Al 1.83 0.72 12.27; N -7.59 3.81 9.11; Sc 2.91 -1.63 -12.01; Sc -0.04 3.36 -12.01; Sc -2.89 -1.69 -12.01; Sc 0.43 -1.81 12.38; Al 0.42 3.19 12.20; Al -2.47 -1.86 12.27; Al -7.23 4.18 -9.67; Al 4.31 0.87 -12.05; Al -1.43 -4.16 -12.05; Al -2.91 3.33 -12.05; Al 1.45 -4.15 -12.07; Al 2.87 3.36 -12.07; Al 3.28 -1.77 12.30; Al -4.34 0.83 -12.07; Al -3.94 0.66 12.23; Sc -2.43 3.15 12.29; Al -0.97 -4.30 12.30; Al 1.92 -4.29 12.26; Al 4.75 0.75 12.23; Sc 3.34 3.24 12.30; Al 4.33 -4.15 -12.05; Al 5.78 -1.66 -12.05; Al -5.30 3.18 12.23; Al 7.98 -5.63 9.65; Sc -5.79 3.35 -12.01; Al 4.76 -4.30 12.19; Sc 6.15 -1.81 12.29; Al 7.20 -4.16 -12.05; Al 7.66 -4.31 12.20"}, "run_times": ["relaxations with the learned potential PET-MAD, which propose the guest's sites, 4 runs (108 to 212 atoms): 115 to 916 s each on 16 vCPUs (AMD EPYC).", "r²SCAN relaxation, 15 runs (108 to 213 atoms): 80 to 1,245 s each on 8 vCPUs (AMD EPYC, AMD EPYC 9755, Intel Xeon).", "r²SCAN single point, with a search for lower electronic states, in the DFT code, 3 runs (108 to 109 atoms): 279 to 431 s each on 8 vCPUs (AMD EPYC).", "PBEsol stresses of the perfect crystal, for its lattice, in the DFT code (4 atoms): 5 s on 16 vCPUs (AMD EPYC).", "PBEsol single point, with a search for lower electronic states, in the DFT code, 2 runs (108 to 109 atoms): 109 to 113 s each on 8 vCPUs (AMD EPYC).", "RPBE stresses of the perfect crystal, for its lattice, in the DFT code (4 atoms): 5 s on 16 vCPUs (AMD EPYC).", "RPBE single point, with a search for lower electronic states, in the DFT code, 2 runs (108 to 109 atoms): 134 to 137 s each on 8 vCPUs (AMD EPYC).", "r²SCAN single point, with a search for lower electronic states, in the DFT code, in which at least one calculation stopped for want of memory, 7 runs: 80 to 197 s each on 16 vCPUs (AMD EPYC, AMD EPYC 9755, Intel Xeon, Intel Xeon 6975P-C).", "r²SCAN single point, with a search for lower electronic states, in the DFT code, 8 runs (212 to 213 atoms): 481 to 1,347 s each on 32 vCPUs (AMD EPYC, Intel Xeon).", "PBEsol single point, with a search for lower electronic states, in the DFT code, 2 runs (212 to 213 atoms): 383 to 385 s each on 16 vCPUs (AMD EPYC).", "RPBE single point, with a search for lower electronic states, in the DFT code, 2 runs (212 to 213 atoms): 423 to 431 s each on 16 vCPUs (AMD EPYC).", "r²SCAN relaxation, 9 runs (212 to 213 atoms): 806 to 1,909 s each on 16 vCPUs (AMD EPYC, Intel Xeon, Intel Xeon 6975P-C).", "r²SCAN relaxation, 8 runs (212 to 213 atoms): 42 to 168 s each on one H100.", "r²SCAN single point, with a search for lower electronic states, in the DFT code, 4 runs (213 atoms): 143 to 156 s each on one H100.", "r²SCAN single point, with a search for lower electronic states, in the DFT code, in which at least one calculation stopped for want of memory: 287 s on 32 vCPUs (Intel Xeon 6975P-C).", "PBEsol single point, with a search for lower electronic states, in the DFT code, 4 runs (212 to 213 atoms): 88 to 97 s each on one H100.", "RPBE single point, with a search for lower electronic states, in the DFT code, 4 runs (212 to 213 atoms): 95 to 104 s each on one H100."]}